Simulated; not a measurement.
{"material": "amorphous Zn₅₂Sn₄₈ oxide", "family": "amorphous oxide semiconductors", "design": {"base": "Zn", "second": "Sn", "second_percent": 48, "third": null, "third_percent": 0, "fourth": null, "fourth_percent": 0}, "nominal_atomic_percent": {"O": 59.68, "Sn": 19.35, "Zn": 20.97}, "method": "One cell of this glass, which learned potentials quenched from the melt and DFT then relaxed. One cell's values scatter about the glass's. Springs kept the hot anions from pairing. So fast a quench leaves more disorder than a real glass has, and the composition may really crystallise or unmix. VASP then calculated the cells in r²SCAN+rVV10 at one k-point, without spin. A cell counts as relaxed if no force is over 0.15 eV/Å. A learned potential proposes how the ions follow a strain or a field, and directions in which it slides are pinned. That can leave one cell's modulus a fifth too high. The moduli are Voigt's averages, an upper bound. Neighbours are counted within 1.32 times the cation's usual distance to its three nearest anions, and their means are over the cations. The mean bond length averages each kind of bond's median. The formation energy is from the elements' crystals and molecules, whose runs had their own cutoff and k-meshes, with no correction. The electrons' responses are plain r²SCAN's. ε∞ is from our DFT code, by perturbation theory on a 3×3×3 mesh, with the cells as VASP had relaxed them. The ions' part of κ is VASP's, with Born charges from a finite field at one k-point. The spectrum is VASP's, of independent electrons on a 3×3×3 mesh, with the empty bands raised by HSE06's shift. Tauc's line is fitted where α is 30,000 to 200,000 per cm, and no gap is given where it ends well below the cells' lowest transitions. The index is at 633 nm, from our DFT code's ε∞, with that spectrum's dispersion.", "check_against_measurements": {"summary": "Against measurements on dense films and bulk glasses of oxides and oxynitrides, this method's mean error, and its root-mean-square error in a change, were: density 1% low and 5% (45 cases); Young's modulus 18% low and 21% (29 cases); index 1% high and 3% (34 cases); dielectric constant κ 3% low and 37% (76 cases); Tauc gap 13% low and 23% (31 cases, and 1 with no value). Over amorphous materials of all sorts, they were 1% high and 2% for 50 bond lengths, and 1% high and 13% for 53 coordination numbers. No formation energy or thermal conductivity was compared. Those cases had ε∞ from VASP's finite field at one k-point, so the index and κ with our DFT code's ε∞ haven't been compared with measurements.", "properties": {"density": {"bar": "met", "least_change_taken_as_resolved": "12%"}, "Young's modulus": {"bar": "missed, with an error in a change of 21% (23% among films), against a bar of 11% and 64% for predicting no change", "least_change_taken_as_resolved": "26%"}, "refractive index": {"bar": "missed, with an error in a change of 4.1% among films, against a bar of 3.5% and 19% for predicting no change", "least_change_taken_as_resolved": "7%"}, "dielectric constant κ": {"bar": "missed, with an error in a change of 37% (45% among films), against a bar of 15% and 90% for predicting no change", "least_change_taken_as_resolved": "57%"}, "mean bond length": {"bar": "missed, with an error in a change of 2.7% among films, against a bar of 2% and 22% for predicting no change", "least_change_taken_as_resolved": "4%"}, "mean coordination number": {"bar": "missed, with an error in a change of 13% (15% among films), against a bar of 10% and 69% for predicting no change", "least_change_taken_as_resolved": "17%"}}}, "atoms_in_the_cell": {"O": 59, "Sn": 19, "Zn": 21}, "density_g_per_cm3": 6.095, "youngs_modulus_gpa": 106.405, "mean_coordination": 4.95, "mean_bond_length_angstrom": 2.029, "formation_energy_ev_per_atom": -1.665, "static_dielectric_constant": 14.087, "refractive_index": 2.159, "bulk_modulus_gpa": 94.24, "shear_modulus_gpa": 40.556, "electronic_dielectric_constant": 4.307, "hse06_gap_between_levels_at_gamma_ev": 1.949, "failures": [], "structure_from_the_learned_potential": {"cubic_cell_side_angstrom": 10.777, "positions_angstrom": {"O": [[3.304, 4.861, 5.775], [2.506, 9.973, 0.916], [7.113, 9.331, 6.007], [6.635, 0.998, 4.705], [9.84, 6.453, 10.371], [5.397, 5.34, 7.73], [6.42, 8.494, 3.272], [4.378, 4.541, 0.174], [3.311, 2.287, 4.871], [8.864, 9.313, 8.196], [4.984, 7.192, 10.665], [3.339, 7.678, 2.596], [0.326, 4.804, 1.957], [2.968, 4.885, 2.783], [2.292, 1.809, 2.261], [4.711, 1.403, 0.079], [0.581, 1.303, 10.682], [5.752, 6.293, 2.127], [1.653, 10.577, 5.765], [5.302, 2.966, 2.766], [7.431, 4.994, 9.843], [8.754, 10.562, 3.108], [1.292, 6.704, 5.027], [0.114, 5.607, 8.14], [10.204, 8.919, 5.935], [8.644, 3.014, 4.334], [4.987, 7.188, 5.039], [8.086, 6.639, 7.912], [1.143, 9.598, 3.407], [5.85, 2.523, 6.852], [8.517, 7.954, 1.435], [2.912, 6.225, 8.483], [0.085, 7.341, 2.602], [9.812, 3.052, 9.374], [6.075, 4.637, 4.727], [2.2, 6.964, 0.331], [9.18, 1.185, 6.708], [7.266, 2.135, 0.333], [5.697, 9.893, 1.062], [7.247, 8.155, 10.062], [8.21, 5.495, 2.797], [3.137, 2.705, 8.407], [0.933, 0.481, 8.327], [8.648, 4.077, 6.909], [8.231, 6.715, 5.13], [6.334, 0.372, 8.558], [3.835, 10.6, 3.576], [3.072, 9.726, 9.127], [1.623, 3.781, 10.352], [8.525, 10.624, 10.564], [0.292, 1.754, 4.362], [9.886, 2.464, 1.681], [4.42, 0.137, 6.766], [0.873, 3.094, 7.054], [10.754, 9.306, 0.723], [0.432, 8.567, 9.14], [5.183, 7.9, 8.011], [2.876, 8.287, 6.412], [0.037, 4.478, 4.966]], "Sn": [[8.51, 8.085, 6.613], [6.367, 6.543, 9.085], [9.094, 4.963, 8.716], [9.592, 6.146, 1.553], [4.188, 4.0, 4.09], [1.261, 8.638, 5.235], [6.597, 6.511, 3.973], [6.468, 8.067, 1.21], [3.853, 6.091, 1.321], [1.341, 10.17, 10.05], [1.983, 0.764, 4.0], [1.05, 2.443, 8.936], [1.653, 8.385, 1.765], [1.037, 3.017, 1.336], [6.445, 0.371, 10.509], [10.024, 2.774, 5.862], [9.197, 1.727, 10.772], [4.032, 6.602, 6.74], [9.281, 8.606, 10.063]], "Zn": [[7.279, 1.256, 6.661], [1.077, 6.689, 9.437], [2.795, 3.122, 6.553], [4.791, 0.893, 5.056], [6.651, 4.222, 6.714], [7.3, 10.039, 4.182], [9.063, 5.021, 4.466], [3.926, 0.367, 1.54], [1.187, 5.531, 3.545], [9.449, 1.487, 3.306], [3.643, 7.966, 9.454], [5.764, 9.634, 7.387], [3.41, 4.479, 9.312], [10.227, 10.452, 7.283], [9.764, 9.164, 2.5], [4.428, 8.708, 3.871], [6.86, 2.735, 3.833], [4.756, 1.579, 8.154], [0.812, 5.487, 6.432], [2.781, 10.124, 7.293], [5.456, 3.085, 0.803]]}}, "structure_relaxed_by_dft": {"cubic_cell_side_angstrom": 10.76, "positions_angstrom": {"O": [[3.291, 4.847, 5.757], [2.519, 9.956, 0.92], [7.103, 9.324, 6.001], [6.63, 1.001, 4.688], [9.814, 6.45, 10.354], [5.373, 5.319, 7.727], [6.397, 8.477, 3.265], [4.39, 4.544, 0.158], [3.299, 2.273, 4.863], [8.869, 9.293, 8.188], [4.965, 7.196, 10.654], [3.321, 7.647, 2.608], [0.322, 4.81, 1.945], [2.947, 4.846, 2.751], [2.307, 1.804, 2.254], [4.711, 1.41, 0.041], [0.602, 1.31, 10.671], [5.733, 6.272, 2.118], [1.633, 10.562, 5.761], [5.284, 2.947, 2.737], [7.412, 4.976, 9.839], [8.736, 10.544, 3.091], [1.318, 6.686, 5.022], [0.104, 5.598, 8.119], [10.191, 8.881, 5.922], [8.63, 3.012, 4.326], [4.972, 7.169, 5.031], [8.056, 6.624, 7.903], [1.145, 9.587, 3.399], [5.823, 2.508, 6.838], [8.495, 7.945, 1.444], [2.894, 6.215, 8.461], [0.075, 7.34, 2.604], [9.796, 3.053, 9.361], [6.051, 4.618, 4.714], [2.192, 6.954, 0.327], [9.169, 1.182, 6.696], [7.267, 2.139, 0.34], [5.701, 9.897, 1.072], [7.237, 8.136, 10.049], [8.181, 5.486, 2.803], [3.129, 2.691, 8.41], [0.929, 0.487, 8.317], [8.623, 4.066, 6.894], [8.198, 6.708, 5.13], [6.351, 0.364, 8.534], [3.83, 10.584, 3.577], [3.086, 9.736, 9.12], [1.621, 3.799, 10.337], [8.523, 10.608, 10.546], [0.297, 1.758, 4.343], [9.885, 2.468, 1.679], [4.413, 0.134, 6.763], [0.876, 3.094, 7.04], [10.736, 9.301, 0.723], [0.454, 8.55, 9.135], [5.17, 7.882, 7.998], [2.874, 8.281, 6.407], [0.036, 4.474, 4.956]], "Sn": [[8.495, 8.073, 6.609], [6.341, 6.527, 9.08], [9.069, 4.953, 8.695], [9.563, 6.139, 1.557], [4.172, 3.975, 4.071], [1.263, 8.618, 5.222], [6.575, 6.493, 3.964], [6.451, 8.061, 1.211], [3.839, 6.079, 1.312], [1.35, 10.162, 10.038], [1.982, 0.758, 3.994], [1.054, 2.45, 8.924], [1.65, 8.374, 1.761], [1.058, 3.028, 1.346], [6.448, 0.373, 10.487], [10.011, 2.769, 5.848], [9.197, 1.723, 0.001], [4.014, 6.59, 6.724], [9.274, 8.593, 10.052]], "Zn": [[7.264, 1.233, 6.655], [1.07, 6.663, 9.417], [2.808, 3.106, 6.55], [4.792, 0.896, 5.064], [6.623, 4.205, 6.7], [7.274, 10.026, 4.166], [9.039, 5.022, 4.479], [3.932, 0.389, 1.537], [1.188, 5.51, 3.546], [9.425, 1.486, 3.302], [3.617, 7.963, 9.439], [5.746, 9.61, 7.376], [3.408, 4.474, 9.289], [10.225, 10.437, 7.257], [9.755, 9.145, 2.512], [4.413, 8.702, 3.872], [6.846, 2.736, 3.813], [4.748, 1.568, 8.169], [0.844, 5.459, 6.423], [2.762, 10.124, 7.284], [5.479, 3.096, 0.776]]}}, "run_times": ["r²SCAN response to a field in our DFT code, 4 runs (99 to 102 atoms): 26 to 38 s each on one H100."]}